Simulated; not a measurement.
{"formula": "CaRuO3", "space_group": "R-3", "property": "band gap", "method": {"name": "HSE06, without phonons or spin–orbit coupling", "program": "dft", "known_error": "In our one test on a magnet of a 4d or 5d metal HSE06's gap was about 2 eV wider than the measured one, and in 44 magnetic insulators of 3d metals it missed by 0.7 eV on average."}, "notes": ["HSE06's band edges were sought on its k-mesh, at points where the ground state's bands lie at or near their edges, and where its own levels pointed to a narrower gap. So a place that symmetry doesn't fix is usually taken from those bands, and is only rough.", "Coordinates of k are in the reciprocal axes of the conventional cell.", "The remaining notes are on the crystal's structure and ground state.", "r²SCAN can choose the wrong magnetic order, or give one to a crystal that really has none."], "caution": "The crystal's structure or ground state is in some doubt; see the notes after the results.", "values": {"band_gap_eV": 2.17, "gap_type": "indirect, but nearly direct", "valence_top_at": "near k = (0.18, −0.17, 1.5)", "conduction_bottom_at": "near k = (0.24, 0.43, 0)", "least_direct_gap_eV": 2.18, "least_direct_gap_at": "near k = (0.18, −0.17, 1.5)"}, "measured": ["Measured on CaRuO3 (Pnma): band gap 0 eV (a metal, no gap)."], "structure": {"cell": {"a": 5.417, "c": 14.753}, "sites": [["Ca", "6c", 0, 0, 0.1364], ["Ru", "6c", 0, 0, 0.3383], ["O", "18f", 0.013, 0.3907, 0.9262]], "relaxed_in": "r²SCAN", "starting_structure": "a calculated one from the Open Quantum Materials Database"}, "ground_state": {"method": "r²SCAN", "program": "dft", "energy_above_hull_meV_per_atom": 89, "band_gap_eV": 0.63, "magnetic_order": "antiferromagnetic", "kind_of_order_is_decided_in_this_method": false}, "notes_on_the_results": {"notes": ["The remaining notes are on the crystal's structure and ground state.", "The crystal lies 89 meV per atom above another structure of this formula, a measured one (COD 1533864) in space group Pnma.", "The magnetic order is undecided, since the states that were compared may fill their orbitals differently.", "The ground state leaves out spin–orbit coupling, which is strong on Ru, and can change or remove the moments, and with them the order and any gap."]}, "run_times": {"this_property": ["HSE06 single point with band energies (10 atoms, 4×4×4 k-mesh, bands at 3 k-points, spin-polarised): 42 s on 16 vCPUs (AMD EPYC)."]}}